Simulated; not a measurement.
{"material": "KNbO₃/Ba₀.₅Sr₀.₅TiO₃ on KNbO₃(001)", "family": "junctions of perovskite oxides", "design": {"substrate": "KNbO3", "face": "001", "first": "KNbO3", "second": "Ba0.5Sr0.5TiO3"}, "junction": "KNbO₃/Ba₀.₅Sr₀.₅TiO₃ on KNbO₃(001)", "structure": "perovskite", "substrate": "KNbO₃", "face": "(001)", "method": {"program": "dft", "version": "0.2.0 for most permittivities and relaxations of superlattices", "settings": "PAW at 520 eV. Each layer is relaxed in r²SCAN as a strained bulk crystal. Its band edges are those of a dielectric-dependent hybrid, which is PBE0 with its share of exact exchange set once to the inverse of the layer's electronic permittivity in r²SCAN. r²SCAN adds the shifts from a finer k-mesh and from spin–orbit coupling. The potentials at the atoms of an r²SCAN superlattice line up the two layers, whose middles are held while the interfaces relax, and the barriers are the mean of its two interfaces'."}, "check_against_measurements": {"summary": "The barrier for holes was compared with five measured junctions (Schafranek et al., 2011; Treske et al., 2015; Baniecki et al., 2017; Kim et al., 2019; Hoffmann et al., 2026), which are too few for a verdict. Two of the five are photoemission values that their authors think 0.3 and 0.4 eV too small, and two more junctions were left out since laboratories disagree. Its mean error was 0.58 eV in a value, more than the measured values' mean size of 0.34 eV, and 0.43 eV in a change between two junctions, which beats predicting no change (0.73 eV) only through one of the five. Two barriers calculated as 1.1 eV were measured as 0.16 and 0.30 eV, and one calculated as −0.54 eV as 0.15 eV. HSE06, which hadn't been chosen beforehand, did better on the same five, with 0.37 eV in a value and 0.16 eV in a change. The barrier for electrons did worse than predicting no change, with a mean error of 1.2 eV on six junctions, whose values were derived from valence offsets and gaps, or from tunnelling fits that their authors call underestimates (Kim et al., 2017 and 2019; Cho et al., 2021). Alloys and the gaps are unchecked.", "properties": {"barrier for holes": {"bar": "missed, with too few cases, an error in a change of 0.43 eV, against a bar of 0.35 and 0.73 for predicting no change, and an error in a value of 0.58 eV, against a bar of 0.17", "least_change_taken_as_resolved": "0.75 eV"}}, "failed": {"barrier for electrons": "an error in a change of 0.83 eV, against a bar of 0.13 and 0.27 for predicting no change"}}, "warnings": "An alloy is one small ordered cell, the interfaces are undoped, and the atoms don't vibrate. Whether a layer could be grown, or would relax its strain, separate or take another structure, is untested. Each bulk layer keeps a centre of inversion, so a ferroelectric is calculated unpolarised. The superlattice's free planes can polarise. In five junctions with a titanate, barring their moves in the plane changed the r²SCAN line-up by up to 0.05 eV. Relaxed in the DFT code's r²SCAN, eleven alloys' lattice constants lay from 0.1% below to 0.8% above the interpolated ones, so an alloy's strains can be out by that much. Two B cations in equal amounts are in rock-salt order, whose gap may be far from a random alloy's. The layers share an AO plane at one interface and a BO₂ plane at the other, and the barriers are the mean of the two. Those planes leave no charge even where the cations' valences differ, so any electron gas is left out.", "definitions": "The barrier for electrons is the second layer's conduction edge less the first's, and that for holes is the first's valence edge less the second's. Of the four methods, the last is the result, and the only one that the check against measurements speaks of. The substrate only sets the lattice in the plane. Strain is positive under tension, against a lattice that in an alloy is interpolated linearly between calculated ones.", "barriers_from_the_first_layer_into_the_second_eV": {"r²SCAN": {"electrons": 0.329, "holes": -0.136}, "HSE06": {"electrons": 0.514, "holes": -0.138}, "dielectric-dependent hybrid": {"electrons": 0.442, "holes": -0.153}, "that hybrid with spin–orbit coupling": {"electrons": 0.476, "holes": -0.152}}, "calculated_alignment": "staggered (type II)", "layers": [{"material": "KNbO₃", "is_an_ordered_model_of_an_alloy": false, "strains_along_the_cell_vectors_in_the_plane_percent": [0.0, 0.0], "principal_strains_in_the_plane_percent": [0.0, 0.0], "strain_along_the_growth_percent": 0.0, "mean_bonds_A": {"Nb–O": 1.998}, "mean_B_O_B_angles_degrees": {"in the plane": 180.0, "across the plane": 180.0}, "electronic_permittivity_r2scan": 5.73, "share_of_exact_exchange": 0.174, "orbitals_of_the_edges_r2scan": {"valence": {"O 2p": 1.0}, "conduction": {"Nb 4d": 1.0}}, "gap_eV": {"r²SCAN": 1.947, "HSE06": 2.828, "dielectric-dependent hybrid": 2.934, "that hybrid with spin–orbit coupling": 2.889}, "structure_before_relaxing_A": {"symbols": ["O", "O", "O", "O", "O", "O", "O", "O", "O", "O", "O", "O", "Nb", "Nb", "Nb", "Nb", "K", "K", "K", "K"], "cell": [[5.652, 0.0, 0.0], [0.0, 5.652, 0.0], [0.0, 0.0, 7.992]], "positions": [[1.2717, 1.5543, -0.199828], [4.0977, 1.2717, 0.199828], [1.5543, 4.3803, -0.199828], [4.3803, 4.0977, 0.199828], [0.28256, 0.0, 1.998], [2.54344, 2.826, 1.998], [1.2717, 1.5543, 4.195828], [4.0977, 1.2717, 3.796172], [1.5543, 4.3803, 4.195828], [4.3803, 4.0977, 3.796172], [-0.28256, 0.0, 5.994], [3.10856, 2.826, 5.994], [0.0, 0.0, 0.0], [2.826, 2.826, 0.0], [0.0, 0.0, 3.996], [2.826, 2.826, 3.996], [2.826, 0.0, 1.998], [0.0, 2.826, 1.998], [2.826, 0.0, 5.994], [0.0, 2.826, 5.994]]}, "structure_after_relaxing_A": {"symbols": ["O", "O", "O", "O", "O", "O", "O", "O", "O", "O", "O", "O", "Nb", "Nb", "Nb", "Nb", "K", "K", "K", "K"], "cell": [[5.652, 0.0, 0.0], [0.0, 5.652, 0.0], [0.0, 0.0, 7.992261]], "positions": [[1.413109, 1.412932, 7.992041], [4.239109, 1.413068, 0.00022], [1.412891, 4.238932, 7.992041], [4.238891, 4.239068, 0.00022], [-0.000508, -0.000347, 1.998065], [2.826508, 2.825653, 1.998065], [1.413109, 1.412932, 3.99635], [4.239109, 1.413068, 3.99591], [1.412891, 4.238932, 3.99635], [4.238891, 4.239068, 3.99591], [5.652508, 0.000347, 5.994196], [2.825492, 2.826347, 5.994196], [0.0, -0.0, 0.0], [2.826, 2.826, 0.0], [0.0, -0.0, 3.99613], [2.826, 2.826, 3.99613], [2.825328, -0.000307, 1.998065], [0.000672, 2.825693, 1.998065], [2.826672, 0.000307, 5.994196], [-0.000672, 2.826307, 5.994196]]}}, {"material": "Ba₀.₅Sr₀.₅TiO₃", "is_an_ordered_model_of_an_alloy": true, "strains_along_the_cell_vectors_in_the_plane_percent": [1.18, 1.18], "principal_strains_in_the_plane_percent": [1.18, 1.18], "strain_along_the_growth_percent": -0.79, "mean_bonds_A": {"Ti–O": 1.985}, "mean_B_O_B_angles_degrees": {"in the plane": 178.2, "across the plane": 179.9}, "electronic_permittivity_r2scan": 5.87, "share_of_exact_exchange": 0.17, "orbitals_of_the_edges_r2scan": {"valence": {"O 2p": 1.0}, "conduction": {"Ti 3d": 0.999}}, "gap_eV": {"r²SCAN": 2.141, "HSE06": 3.205, "dielectric-dependent hybrid": 3.223, "that hybrid with spin–orbit coupling": 3.214}, "structure_before_relaxing_A": {"symbols": ["O", "O", "O", "O", "O", "O", "O", "O", "O", "O", "O", "O", "Ti", "Ti", "Ti", "Ti", "Ba", "Sr", "Ba", "Sr"], "cell": [[5.652, 0.0, 0.0], [0.0, 5.652, 0.0], [0.0, 0.0, 7.84452]], "positions": [[1.2717, 1.5543, -0.196108], [4.0977, 1.2717, 0.196108], [1.5543, 4.3803, -0.196108], [4.3803, 4.0977, 0.196108], [0.282607, 0.0, 1.96113], [2.543393, 2.826, 1.96113], [1.2717, 1.5543, 4.118368], [4.0977, 1.2717, 3.726152], [1.5543, 4.3803, 4.118368], [4.3803, 4.0977, 3.726152], [-0.282607, 0.0, 5.88339], [3.108607, 2.826, 5.88339], [0.0, 0.0, 0.0], [2.826, 2.826, 0.0], [0.0, 0.0, 3.92226], [2.826, 2.826, 3.92226], [2.826, 0.0, 1.96113], [0.0, 2.826, 1.96113], [2.826, 0.0, 5.88339], [0.0, 2.826, 5.88339]]}, "structure_after_relaxing_A": {"symbols": ["O", "O", "O", "O", "O", "O", "O", "O", "O", "O", "O", "O", "Ti", "Ti", "Ti", "Ti", "Ba", "Sr", "Ba", "Sr"], "cell": [[5.652, 0.0, 0.0], [0.0, 5.652, 0.0], [0.0, 0.0, 7.83735]], "positions": [[1.390819, 1.435185, 7.836116], [4.261554, 1.435525, 0.001619], [1.390446, 4.216475, 7.835731], [4.261181, 4.216815, 0.001235], [0.001935, 5.3e-05, 1.959338], [2.823531, 2.826162, 1.959338], [1.390819, 1.435185, 3.91991], [4.261554, 1.435525, 3.917056], [1.390446, 4.216475, 3.920294], [4.261181, 4.216815, 3.917441], [5.650065, -5.3e-05, 5.878013], [2.828469, 2.825838, 5.878013], [0.0, 0.0, 0.0], [2.826, 2.826, 0.0], [0.0, 0.0, 3.918675], [2.826, 2.826, 3.918675], [2.826091, 2.3e-05, 1.959338], [0.00046, 2.826304, 1.959338], [2.825909, -2.3e-05, 5.878013], [-0.00046, 2.825696, 5.878013]]}}], "superlattice": {"thicknesses_A": {"Ba₀.₅Sr₀.₅TiO₃": 21.6, "KNbO₃": 26.0}, "atoms_held": [1, 3, 6, 8, 11, 14, 17, 20, 23, 26, 29, 31, 34, 36, 39, 42, 45, 48, 51, 53, 56, 59, 63, 66, 70, 73, 76, 79, 82, 85, 89, 92, 95, 98, 102, 105, 108, 111, 115, 118], "structure_before_relaxing_A": {"symbols": ["O", "O", "O", "O", "O", "O", "O", "O", "O", "O", "O", "O", "O", "O", "O", "O", "O", "O", "O", "O", "O", "O", "O", "O", "O", "O", "O", "O", "O", "O", "O", "O", "O", "Ti", "Ti", "Ti", "Ti", "Ti", "Ti", "Ti", "Ti", "Ti", "Ti", "Ti", "Ba", "Ba", "Ba", "Sr", "Sr", "Sr", "Ba", "Ba", "Sr", "Sr", "Sr", "O", "O", "O", "O", "O", "O", "O", "O", "O", "O", "O", "O", "O", "O", "O", "O", "O", "O", "O", "O", "O", "O", "O", "O", "O", "O", "O", "O", "O", "O", "O", "O", "O", "O", "O", "O", "O", "O", "O", "Nb", "Nb", "Nb", "Nb", "Nb", "Nb", "Nb", "Nb", "Nb", "Nb", "Nb", "Nb", "Nb", "K", "K", "K", "K", "K", "K", "K", "K", "K", "K", "K", "K", "K"], "cell": [[5.652, 0.0, 0.0], [0.0, 5.652, 0.0], [0.0, 0.0, 47.527561]], "positions": [[1.390819, 1.435185, 47.526326], [1.390819, 1.435185, 7.836116], [1.390819, 1.435185, 15.673466], [4.261554, 1.435525, 7.838969], [4.261554, 1.435525, 15.676319], [1.390446, 4.216475, 47.525941], [1.390446, 4.216475, 7.835731], [1.390446, 4.216475, 15.673081], [4.261181, 4.216815, 7.838585], [4.261181, 4.216815, 15.675935], [0.001935, 5.3e-05, 1.959338], [0.001935, 5.3e-05, 9.796688], [0.001935, 5.3e-05, 17.634038], [2.823531, 2.826162, 1.959338], [2.823531, 2.826162, 9.796688], [2.823531, 2.826162, 17.634038], [1.390819, 1.435185, 3.91991], [1.390819, 1.435185, 11.75726], [1.390819, 1.435185, 19.59461], [4.261554, 1.435525, 3.917056], [4.261554, 1.435525, 11.754406], [4.261554, 1.435525, 19.591756], [1.390446, 4.216475, 3.920294], [1.390446, 4.216475, 11.757644], [1.390446, 4.216475, 19.594994], [4.261181, 4.216815, 3.917441], [4.261181, 4.216815, 11.754791], [4.261181, 4.216815, 19.592141], [5.650065, 5.651947, 5.878013], [5.650065, 5.651947, 13.715363], [2.828469, 2.825838, 5.878013], [2.828469, 2.825838, 13.715363], [2.828469, 2.825838, 21.552713], [-0.0, -0.0, -0.0], [-0.0, -0.0, 7.83735], [-0.0, -0.0, 15.6747], [2.826, 2.826, 7.83735], [2.826, 2.826, 15.6747], [-0.0, -0.0, 3.918675], [-0.0, -0.0, 11.756025], [-0.0, -0.0, 19.593375], [2.826, 2.826, 3.918675], [2.826, 2.826, 11.756025], [2.826, 2.826, 19.593375], [2.826091, 2.3e-05, 1.959338], [2.826091, 2.3e-05, 9.796688], [2.826091, 2.3e-05, 17.634038], [0.00046, 2.826304, 1.959338], [0.00046, 2.826304, 9.796688], [0.00046, 2.826304, 17.634038], [2.825909, 5.651977, 5.878013], [2.825909, 5.651977, 13.715363], [5.65154, 2.825696, 5.878013], [5.65154, 2.825696, 13.715363], [5.65154, 2.825696, 21.552713], [1.413109, 1.412932, 23.550558], [1.413109, 1.412932, 31.542819], [1.413109, 1.412932, 39.53508], [4.239109, 1.413068, 23.550998], [4.239109, 1.413068, 31.543259], [4.239109, 1.413068, 39.53552], [4.239109, 1.413068, 0.00022], [1.412891, 4.238932, 23.550558], [1.412891, 4.238932, 31.542819], [1.412891, 4.238932, 39.53508], [4.238891, 4.239068, 23.550998], [4.238891, 4.239068, 31.543259], [4.238891, 4.239068, 39.53552], [4.238891, 4.239068, 0.00022], [5.651492, 5.651653, 25.548843], [5.651492, 5.651653, 33.541104], [5.651492, 5.651653, 41.533365], [2.826508, 2.825653, 25.548843], [2.826508, 2.825653, 33.541104], [2.826508, 2.825653, 41.533365], [1.413109, 1.412932, 27.547128], [1.413109, 1.412932, 35.539389], [1.413109, 1.412932, 43.53165], [4.239109, 1.413068, 27.546688], [4.239109, 1.413068, 35.538949], [4.239109, 1.413068, 43.53121], [1.412891, 4.238932, 27.547128], [1.412891, 4.238932, 35.539389], [1.412891, 4.238932, 43.53165], [4.238891, 4.239068, 27.546688], [4.238891, 4.239068, 35.538949], [4.238891, 4.239068, 43.53121], [0.000508, 0.000347, 21.552713], [0.000508, 0.000347, 29.544974], [0.000508, 0.000347, 37.537235], [0.000508, 0.000347, 45.529496], [2.825492, 2.826347, 29.544974], [2.825492, 2.826347, 37.537235], [2.825492, 2.826347, 45.529496], [-0.0, -0.0, 23.550778], [-0.0, -0.0, 31.543039], [-0.0, -0.0, 39.5353], [2.826, 2.826, 23.550778], [2.826, 2.826, 31.543039], [2.826, 2.826, 39.5353], [2.826, 2.826, 0.0], [-0.0, -0.0, 27.546908], [-0.0, -0.0, 35.539169], [-0.0, -0.0, 43.53143], [2.826, 2.826, 27.546908], [2.826, 2.826, 35.539169], [2.826, 2.826, 43.53143], [2.825328, 5.651693, 25.548843], [2.825328, 5.651693, 33.541104], [2.825328, 5.651693, 41.533365], [0.000672, 2.825693, 25.548843], [0.000672, 2.825693, 33.541104], [0.000672, 2.825693, 41.533365], [2.826672, 0.000307, 21.552713], [2.826672, 0.000307, 29.544974], [2.826672, 0.000307, 37.537235], [2.826672, 0.000307, 45.529496], [5.651328, 2.826307, 29.544974], [5.651328, 2.826307, 37.537235], [5.651328, 2.826307, 45.529496]]}, "structure_after_relaxing_A": {"symbols": ["O", "O", "O", "O", "O", "O", "O", "O", "O", "O", "O", "O", "O", "O", "O", "O", "O", "O", "O", "O", "O", "O", "O", "O", "O", "O", "O", "O", "O", "O", "O", "O", "O", "Ti", "Ti", "Ti", "Ti", "Ti", "Ti", "Ti", "Ti", "Ti", "Ti", "Ti", "Ba", "Ba", "Ba", "Sr", "Sr", "Sr", "Ba", "Ba", "Sr", "Sr", "Sr", "O", "O", "O", "O", "O", "O", "O", "O", "O", "O", "O", "O", "O", "O", "O", "O", "O", "O", "O", "O", "O", "O", "O", "O", "O", "O", "O", "O", "O", "O", "O", "O", "O", "O", "O", "O", "O", "O", "O", "Nb", "Nb", "Nb", "Nb", "Nb", "Nb", "Nb", "Nb", "Nb", "Nb", "Nb", "Nb", "Nb", "K", "K", "K", "K", "K", "K", "K", "K", "K", "K", "K", "K", "K"], "cell": [[5.652, 0.0, 0.0], [0.0, 5.652, 0.0], [0.0, 0.0, 47.527561]], "positions": [[1.396504, 1.42062, 47.578182], [1.390819, 1.435185, 7.836116], [1.391151, 1.434326, 15.675823], [4.261554, 1.435525, 7.838969], [4.26066, 1.435247, 15.67741], [1.396131, 4.23104, 47.577797], [1.390446, 4.216475, 7.835731], [1.390778, 4.217334, 15.675438], [4.261181, 4.216815, 7.838585], [4.260287, 4.217093, 15.677026], [5.6e-05, 5.3e-05, 1.955536], [0.001935, 5.3e-05, 9.796688], [0.000287, 5.3e-05, 17.638852], [2.824176, 2.826162, 1.99093], [2.823531, 2.826162, 9.796688], [2.825323, 2.826162, 17.638971], [1.387364, 1.434165, 3.930521], [1.390819, 1.435185, 11.75726], [1.377267, 1.44761, 19.59052], [4.263743, 1.435385, 3.929309], [4.261554, 1.435525, 11.754406], [4.274206, 1.449361, 19.590345], [1.386991, 4.217495, 3.930905], [1.390446, 4.216475, 11.757644], [1.376894, 4.20405, 19.590904], [4.26337, 4.216955, 3.929694], [4.261181, 4.216815, 11.754791], [4.273833, 4.202979, 19.59073], [5.650673, 5.651947, 5.881835], [5.650065, 5.651947, 13.715363], [2.827294, 2.825838, 5.88614], [2.828469, 2.825838, 13.715363], [2.825455, 2.825838, 21.581631], [-3.4e-05, 0.0, -0.000342], [0.0, 0.0, 7.83735], [0.001152, 0.0, 15.674358], [2.826, 2.826, 7.83735], [2.827808, 2.826, 15.674118], [0.001073, 0.0, 3.927669], [0.0, 0.0, 11.756025], [0.002501, 0.0, 19.581728], [2.827362, 2.826, 3.929936], [2.826, 2.826, 11.756025], [2.828415, 2.826, 19.58131], [2.825718, 2.3e-05, 1.97688], [2.826091, 2.3e-05, 9.796688], [2.826251, 2.3e-05, 17.667823], [0.000272, 2.826304, 1.984097], [0.00046, 2.826304, 9.796688], [0.000164, 2.826304, 17.635029], [2.825796, 5.651977, 5.885443], [2.825909, 5.651977, 13.715363], [5.651753, 2.825696, 5.885422], [5.65154, 2.825696, 13.715363], [5.652741, 2.825696, 21.429399], [1.393198, 1.432129, 23.516099], [1.413109, 1.412932, 31.542819], [1.419147, 1.419161, 39.535818], [4.257338, 1.432085, 23.516028], [4.239109, 1.413068, 31.543259], [4.232715, 1.41931, 39.53516], [4.253506, 1.421041, 0.05064], [1.39298, 4.219735, 23.516099], [1.412891, 4.238932, 31.542819], [1.418929, 4.232703, 39.535818], [4.25712, 4.220051, 23.516028], [4.238891, 4.239068, 31.543259], [4.232497, 4.232826, 39.53516], [4.253288, 4.231095, 0.05064], [5.651582, 5.651653, 25.54207], [5.651492, 5.651653, 33.541104], [5.651196, 5.651653, 41.514417], [2.825464, 2.825653, 25.542459], [2.826508, 2.825653, 33.541104], [2.82649, 2.825653, 41.545166], [1.413225, 1.412406, 27.541334], [1.413109, 1.412932, 35.539389], [1.414682, 1.414038, 43.5359], [4.238312, 1.412732, 27.541033], [4.239109, 1.413068, 35.538949], [4.23743, 1.414002, 43.536456], [1.413007, 4.239458, 27.541334], [1.412891, 4.238932, 35.539389], [1.414464, 4.237826, 43.5359], [4.238094, 4.239404, 27.541033], [4.238891, 4.239068, 35.538949], [4.237212, 4.238134, 43.536456], [-0.000161, 0.000347, 21.581531], [-0.000352, 0.000347, 29.542013], [0.000508, 0.000347, 37.537235], [-0.000236, 0.000347, 45.530881], [2.826141, 2.826347, 29.542789], [2.825492, 2.826347, 37.537235], [2.825061, 2.826347, 45.537949], [0.001741, 0.0, 23.529216], [0.0, 0.0, 31.543039], [-0.0003, 0.0, 39.573409], [2.827642, 2.826, 23.528775], [2.826, 2.826, 31.543039], [2.825659, 2.826, 39.493283], [2.825575, 2.826, -0.082555], [0.00092, 0.0, 27.541451], [0.0, 0.0, 35.539169], [-0.002491, 0.0, 43.608855], [2.826973, 2.826, 27.541008], [2.826, 2.826, 35.539169], [2.823714, 2.826, 43.462581], [2.826588, 5.651693, 25.542638], [2.825328, 5.651693, 33.541104], [2.824894, 5.651693, 41.532814], [0.000629, 2.825693, 25.554913], [0.000672, 2.825693, 33.541104], [-0.000808, 2.825693, 41.533245], [2.827077, 0.000307, 21.495027], [2.826201, 0.000307, 29.543325], [2.826672, 0.000307, 37.537235], [2.82436, 0.000307, 45.539131], [5.652176, 2.826307, 29.543603], [5.651328, 2.826307, 37.537235], [5.65125, 2.826307, 45.543144]]}}, "run_times": ["r²SCAN relaxation of a strained layer in the DFT code, 4 runs (20 atoms): 16 to 40 s each on 16 vCPUs (AMD EPYC, Intel Xeon).", "r²SCAN bands and permittivity of a strained layer in the DFT code, 2 runs (20 atoms): 78 to 104 s each on 16 vCPUs (Intel Xeon).", "r²SCAN, HSE06, dielectric-dependent hybrid and spin–orbit levels of a strained layer in the DFT code, 2 runs (20 atoms): 92 to 204 s each on 16 vCPUs (AMD EPYC, Intel Xeon).", "r²SCAN relaxation of the superlattice (120 atoms): 244 s on 16 vCPUs (Intel Xeon)."]}